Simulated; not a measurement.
{"formula": "Sr3Zn4Si4", "space_group": "Immm", "property": "electric field gradients and quadrupole couplings", "method": {"name": "r²SCAN", "program": "dft", "known_error": "In our tests on 74 crystals, 83 quadrupole couplings of various elements lay typically 10% from the measured ones, and within 25% four times in five, though small ones can be far off."}, "notes": ["The gradients are for atoms at rest. Vzz is the tensor's principal value of largest size. A coupling is the size of eQVzz/h, for the isotope's tabulated quadrupole moment Q (Stone, IAEA, INDC(NDS)-0833, 2021). A site's number counts its element's sites in the structure's order."], "caution": "Some of these results are doubtful; see the notes after them.", "structure": {"cell": {"a": 4.257, "b": 4.462, "c": 24.848}, "sites": [["Sr", "2a", 0, 0, 0], ["Sr", "4j", 0.5, 0, 0.1492], ["Zn", "4i", 0, 0, 0.251], ["Zn", "4j", 0.5, 0, 0.4046], ["Si", "4i", 0, 0, 0.4517], ["Si", "4j", 0.5, 0, 0.306]], "relaxed_in": "r²SCAN", "starting_structure": "a calculated one from the Open Quantum Materials Database"}, "values": {"sites": {"Sr1": {"Vzz_1e21_V_per_m2": -0.25, "asymmetry": 0.54, "isotope": "87Sr", "quadrupole_coupling_size_MHz": 1.84, "highest_NQR_line_MHz": 0.299}, "Sr2": {"Vzz_1e21_V_per_m2": -1.19, "asymmetry": 0.93, "isotope": "87Sr", "quadrupole_coupling_size_MHz": 8.76, "highest_NQR_line_MHz": 1.35}, "Zn1": {"Vzz_1e21_V_per_m2": 2.71, "asymmetry": 0.76, "Vzz_axis": "along b", "isotope": "67Zn", "quadrupole_coupling_size_MHz": 8.0, "highest_NQR_line_MHz": 2.2}, "Zn2": {"Vzz_1e21_V_per_m2": 7.74, "asymmetry": 0.02, "Vzz_axis": "along b", "isotope": "67Zn", "quadrupole_coupling_size_MHz": 22.8, "highest_NQR_line_MHz": 6.84}, "Si1": {"Vzz_1e21_V_per_m2": 1.5, "asymmetry": 0.24}, "Si2": {"Vzz_1e21_V_per_m2": 0.38, "asymmetry": 0.36}}}, "ground_state": {"method": "r²SCAN", "program": "dft", "energy_above_hull_meV_per_atom": 9, "magnetic_order": "none"}, "notes_on_the_results": {"notes": ["At Sr1, Sr2, Si1 and Si2, a coarser mesh of k-points may change the gradient by up to a quarter, or by 0.04 × 10²¹ V/m² where it is small.", "Where the asymmetry is near 1, Vzz's sign and axis say little."]}, "run_times": {"this_property": ["r²SCAN single point with electric field gradients (11 atoms, 880 k-points): 17 s on 16 vCPUs (AMD EPYC).", "r²SCAN single point with electric field gradients (11 atoms, 400 k-points): 24 s on 4 vCPUs (AMD EPYC).", "Together these used 6.1 vCPU-minutes."]}}